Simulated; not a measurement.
{"formula": "Zr5AlPb3", "space_group": "P6_3/mcm", "property": "surface energy and work function", "of": {"face": "(0 0 0 1)", "terminations": ["Zr2Al, with Zr3Pb3 at 1.49 Å beneath it as cut", "Zr3Pb3, with Zr2Al at 1.49 Å beneath it as cut"]}, "method": {"name": "r²SCAN on a slab", "program": "dft", "known_error": "In our r²SCAN tests, work functions were 0.2 eV too low on average and up to 0.7 (37 faces of 16 crystals), and five elements' mean surface energies within 21% of measurement; compounds' are untested."}, "notes": ["The surface stress is rough: in our test on one face of a metal, it went from 0.8 to 1.9 N/m with the mesh and the thickness.", "The cut breaks 20.8 Zr–Zr (2.97 to 3.79 Å), 17.8 Zr–Pb (3.12 to 3.16 Å), 4.4 Pb–Pb (3.59 Å), 4.4 Zr–Al (2.78 Å) and 1.5 Al–Al (2.97 Å) bonds per nm², for the two new faces together.", "The slab's two sides differ, so its energy and stress are their means, and any pair of numbers is in the order of the terminations.", "The slab is bare and stoichiometric. A learned potential (PET-OMat) chose its cut and starting positions, from which r²SCAN relaxed it, with its middle held. A reconstruction may have been missed, and no other thickness was tried.", "The values leave out spin–orbit coupling."], "structure": {"cell": {"a": 8.824, "c": 5.945}, "sites": [["Zr", "4d", "1/3", "2/3", 0], ["Zr", "6g", 0.2664, 0, 0.25], ["Al", "2b", 0, 0, 0], ["Pb", "6g", 0.6137, 0, 0.25]], "relaxed_in": "r²SCAN", "starting_structure": "a calculated one from the Materials Project", "slab": {"atoms": 36, "thickness_A": 11.9, "surface_cell": {"a": 8.82, "b": 8.82, "gamma": 120.0}}}, "values": {"mean_surface_energy_J_per_m2": 1.59, "work_function_eV": [3.34, 3.99], "mean_tensile_surface_stress_averaged_over_directions_N_per_m": 1.4, "outer_atoms_move_out_from_slab_middle_A": [{"Zr": -0.22, "Al": -0.06}, {"Zr": -0.15, "Pb": 0.14}]}, "ground_state": {"method": "r²SCAN", "program": "dft", "energy_above_hull_meV_per_atom": 0, "magnetic_order": "none"}, "notes_on_the_results": {"notes": ["Another cut of this face gives 1.54 J/m².", "Another cut of this face gives 1.56 J/m², as the mean of its two sides."]}, "run_times": {"this_property": ["The learned potential PET-OMat, first guess at the structure, which DFT may not use (18 atoms): 10 s on 4 vCPUs (Intel Xeon).", "The learned potential PET-OMat, screening and relaxations of candidate slabs, 4 runs: from 54 s (at most 112 atoms, 1 face) to 2.3 min (at most 112 atoms, 11 faces) on 16 vCPUs (Intel Xeon), summing to 5.5 min.", "r²SCAN relaxation in a fixed cell (36 atoms, 35 k-points, cell with vacuum, 5 steps): 1.8 min on 4 vCPUs (AMD EPYC 9R45).", "r²SCAN relaxation in a fixed cell, 6 runs (cell with vacuum): from 33 s (36 atoms, 25 k-points, 6 steps) to 14 min (108 atoms, 12 k-points, 8 steps) on 16 vCPUs, summing to 34 min.", "r²SCAN single point, 2 runs: 3.4 min (18 atoms, 630 k-points) and 3.6 min (36 atoms, 70 k-points, cell with vacuum) on 4 vCPUs (Intel Xeon 6975P-C).", "r²SCAN single point, 10 runs: from 12 s (18 atoms, 539 k-points) to 5.3 min (108 atoms, 24 k-points, cell with vacuum) on 16 vCPUs (AMD EPYC), summing to 19 min.", "Together these used 16 vCPU-hours.", "These runs were for 7 cuts of its faces together."]}}